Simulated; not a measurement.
{"formula": "SrCuTeO5", "space_group": "C2/c", "property": "phonon spectrum", "method": {"name": "harmonic phonons by finite displacements in r²SCAN", "program": "Our DFT code for the forces and phonopy 4.13 for the dynamical matrices, with our own scripts for the force constants, their interpolation and the sums", "known_error": "In our tests of r²SCAN, 11 of 136 crystals with a measured structure had an imaginary mode, and in 7 crystals whose lowest mode was at 20i to 73i cm⁻¹, VASP's lay within 9 cm⁻¹ of it. Those tests had phonopy's usual interpolation, and not this one, which hasn't been tested against measurement. It's least sure for the softest sound waves, which it can make too stiff or too soft, above all in layers, chains or molecules."}, "notes": ["The force constants are from frozen waves at 6 distinct wavevectors, on a superlattice that is at least 11 Å across.", "The LO–TO splitting is from Born charges and ε∞ found by perturbation theory in our DFT code with PBEsol+U, on the crystal as relaxed in PBEsol+U, with a U of 7 eV on Cu, so the longitudinal modes and the highest frequency are less sure than the rest.", "The zone's boundary is listed only where a wave doubles the cell.", "A negative frequency is an imaginary one.", "Wavevectors q are in the reciprocal axes of the conventional cell. After ≡ comes the shortest equivalent one.", "The values leave out spin–orbit coupling.", "The remaining notes are on the crystal's structure and ground state.", "r²SCAN can choose the wrong magnetic order, or give one to a crystal that really has none."], "caution": "Some of these results are doubtful; see the notes after them.", "values": {"has_imaginary_modes": true, "most_imaginary_frequency_cm-1": -36, "most_imaginary_at": "q = (1, 0, 0) ≡ (0, 1, 0)", "highest_frequency_cm-1": 772, "optical_frequencies_at_gamma_cm-1": [30, 42, 65, 86, 107, 121, 145, 158, 164, 166, 192, 195, 207, 216, 226, 235, 246, 255, 284, 298, 325, 331, 332, 355, 363, 371, 391, 401, 406, 413, 439, 454, 464, 474, 492, 553, 573, 591, 598, 599, 620, 702, 703, 716, 771], "frequencies_at_zone_boundary_cm-1": {"q = (1, 0, 0) ≡ (0, 1, 0)": [-36, 33, 56, 84, 85, 112, 122, 129, 145, 147, 154, 164, 167, 182, 184, 198, 208, 218, 255, 256, 258, 276, 300, 324, 332, 340, 347, 362, 389, 390, 400, 412, 423, 436, 458, 469, 489, 522, 563, 590, 606, 609, 617, 665, 697, 701, 715, 767], "q = (1/2, 1/2, 0)": [29, 63, 63, 88, 91, 96, 110, 123, 126, 142, 148, 160, 172, 173, 197, 206, 210, 223, 233, 252, 260, 280, 313, 319, 332, 332, 354, 361, 368, 391, 398, 409, 437, 443, 461, 464, 490, 506, 543, 599, 604, 613, 623, 637, 699, 708, 721, 769], "q = (1, 0, 1/2) ≡ (0, 1, 1/2)": [29, 29, 85, 85, 105, 105, 119, 119, 148, 148, 158, 158, 168, 168, 199, 199, 226, 226, 242, 242, 263, 263, 327, 327, 338, 338, 352, 352, 385, 385, 404, 404, 431, 431, 462, 462, 494, 494, 581, 581, 588, 588, 650, 650, 682, 682, 758, 758], "q = (0, 0, 1/2)": [37, 37, 65, 65, 83, 83, 102, 102, 141, 141, 162, 162, 192, 192, 200, 200, 213, 213, 230, 230, 258, 258, 317, 317, 354, 354, 377, 377, 386, 386, 398, 398, 437, 437, 452, 452, 487, 487, 556, 556, 599, 599, 648, 648, 696, 696, 769, 769], "q = (1/2, 1/2, 1/2)": [47, 63, 70, 77, 94, 96, 112, 130, 132, 138, 161, 161, 164, 173, 204, 205, 214, 232, 233, 242, 249, 263, 324, 333, 341, 342, 346, 349, 382, 390, 394, 407, 434, 444, 461, 461, 481, 506, 550, 576, 600, 602, 637, 655, 689, 690, 758, 758]}, "dispersion_cm-1": {"(ζ, 0, 0)": {"ζ = 0": [0, 0, 0, 30, 65, 67, 102, 107, 121, 145, 163, 166, 170, 191, 195, 216, 221, 226, 235, 246, 255, 284, 313, 325, 331, 338, 355, 363, 382, 391, 401, 406, 439, 454, 457, 464, 474, 492, 553, 573, 591, 598, 620, 676, 702, 703, 720, 771], "ζ = 1/2*": [47, 53, 68, 76, 84, 104, 107, 127, 127, 142, 158, 161, 166, 180, 199, 207, 209, 216, 232, 255, 259, 280, 315, 323, 326, 332, 356, 364, 372, 394, 396, 409, 436, 442, 460, 461, 489, 505, 570, 570, 599, 613, 616, 663, 689, 706, 719, 769], "ζ = 1": [-36, 33, 56, 84, 85, 112, 122, 129, 145, 147, 154, 164, 167, 182, 184, 198, 208, 218, 255, 256, 258, 276, 300, 324, 332, 340, 347, 362, 389, 390, 400, 412, 423, 436, 458, 469, 489, 522, 563, 590, 606, 609, 617, 665, 697, 701, 715, 767]}, "(0, ζ, 0)": {"ζ = 0": [0, 0, 0, 30, 42, 65, 86, 107, 121, 145, 158, 164, 166, 191, 195, 207, 216, 235, 246, 251, 255, 283, 298, 325, 332, 333, 355, 363, 371, 401, 405, 413, 417, 445, 454, 464, 492, 512, 553, 573, 598, 599, 620, 651, 702, 716, 730, 771], "ζ = 1/2*": [-30, 14, 43, 60, 84, 94, 108, 119, 126, 145, 155, 162, 172, 176, 196, 200, 214, 231, 237, 249, 269, 284, 299, 324, 332, 337, 351, 363, 378, 398, 403, 411, 413, 446, 457, 467, 492, 515, 568, 580, 592, 604, 618, 653, 702, 715, 718, 769], "ζ = 1": [-36, 33, 56, 84, 85, 112, 122, 129, 145, 147, 154, 164, 167, 182, 184, 198, 208, 218, 255, 256, 258, 276, 300, 324, 332, 340, 347, 362, 389, 390, 400, 412, 423, 436, 458, 469, 489, 522, 563, 590, 606, 609, 617, 665, 697, 701, 715, 767]}, "(0, 0, ζ)": {"ζ = 0": [0, 0, 0, 30, 46, 65, 92, 107, 121, 145, 159, 164, 166, 191, 195, 208, 216, 226, 235, 246, 255, 284, 325, 325, 331, 355, 363, 371, 387, 391, 401, 406, 428, 439, 454, 464, 474, 492, 553, 573, 591, 598, 606, 677, 702, 703, 755, 771], "ζ = 1/8*": [-14, 18, 38, 40, 50, 68, 91, 107, 120, 147, 159, 165, 168, 192, 194, 208, 215, 226, 233, 246, 254, 281, 322, 328, 330, 359, 363, 371, 388, 389, 402, 404, 429, 439, 454, 463, 474, 492, 553, 572, 589, 604, 606, 676, 700, 702, 757, 771], "ζ = 1/4*": [7, 31, 50, 58, 70, 76, 92, 106, 119, 154, 159, 161, 176, 193, 193, 209, 212, 224, 229, 242, 252, 273, 317, 326, 336, 362, 368, 373, 386, 392, 400, 401, 430, 441, 453, 458, 477, 492, 553, 567, 590, 605, 617, 671, 697, 700, 761, 771], "ζ = 1/2": [37, 37, 65, 65, 83, 83, 102, 102, 141, 141, 162, 162, 192, 192, 200, 200, 213, 213, 230, 230, 258, 258, 317, 317, 354, 354, 377, 377, 386, 386, 398, 398, 437, 437, 452, 452, 487, 487, 556, 556, 599, 599, 648, 648, 696, 696, 769, 769]}}, "density_of_states": {"bin_width_cm-1": 40, "percent_of_modes": [2, 6, 7, 8, 8, 8, 6, 2, 9, 7, 6, 6, 4, 1, 5, 4, 3, 4, 2, 2], "percent_imaginary": 0.3}, "mean_frequency_cm-1": null, "zero_point_energy_meV_per_atom": null, "vibrational_entropy_J_per_K_mol_atoms": null, "isochoric_heat_capacity_J_per_K_mol_atoms": null}, "structure": {"cell": {"a": 6.322, "b": 9.508, "c": 7.354, "beta": 108.95}, "sites": [["Sr", "4e", 0, 0.3339, 0.25], ["Cu", "4e", 0, 0.6801, 0.25], ["Te", "4a", 0, 0, 0], ["O", "4e", 0, 0.0691, 0.25], ["O", "8f", 0.0773, 0.1905, 0.5818], ["O", "8f", 0.1882, 0.4559, 0.9381]], "relaxed_in": "r²SCAN", "starting_structure": "a calculated one from the Alexandria database"}, "ground_state": {"method": "r²SCAN", "program": "our DFT code", "energy_above_hull_meV_per_atom": 55, "magnetic_order": "antiferromagnetic"}, "notes_on_the_results": {"notes": ["For the interpolation, each force constant, apart from the dipoles' part, which is summed by Ewald's method, is shared among its pair's periodic images, with weights that fall as the seventh power of their distance, and the shares are then adjusted to meet Born and Huang's conditions of rotational invariance and zero stress. That leaves the modes at the superlattice's own wavevectors as they were calculated.", "There are imaginary modes at 1 of the 6 wavevectors that were calculated. The lowest calculated mode is 36i cm⁻¹ at the zone-boundary point q = (1, 0, 0) ≡ (0, 1, 0). It has 54% of its kinetic energy on Sr, 29% on Cu and 17% on O. Sr moves furthest. So the crystal would distort at 0 K, unless zero-point motion prevents it. Heat can make such a structure stable, which harmonic phonons can't show.", "The optical frequencies at Γ are without the shift of the longitudinal modes, which takes none above the highest.", "The sums over the modes don't count as values, since they need every mode to be real. With every imaginary mode, which is 0.3% of all, taken as a real one of the same size, the sums over the zone give a mean frequency of 340 cm⁻¹, a zero-point energy of 63.3 meV per atom, and at 298 K an entropy of 21.8 and a heat capacity of 19.4 J/(K·mol of atoms). The lowest gap in the spectrum runs from 284 to 298 cm⁻¹.", "The forces are those of its calculated antiferromagnetic order at 0 K.", "The dispersion's lines are in the reciprocal axes of the conventional cell, and run from Γ up to the wave that doubles the primitive cell. A point with * is interpolated, which is least sure for the lowest branches, and can make a real mode imaginary, or an imaginary one real. At ζ = 0 the longitudinal modes have their shift for that direction.", "The remaining notes are on the crystal's structure and ground state.", "Without a U, the gap in r²SCAN of a compound with moments on an open d shell can be several times too narrow."]}, "run_times": {"this_property": ["Our DFT code, r²SCAN single point, 122 runs (spin-polarised): from 24 s (32 atoms, 160 k-points) to 4.6 min (64 atoms, 80 k-points) on 16 vCPUs, summing to 4.3 h.", "Our DFT code, PBEsol+U single point, 2 runs (32 atoms, 24 k-points, spin-polarised): 25 to 46 s each on 4 vCPUs (Intel Xeon).", "Our DFT code, PBEsol+U single point (32 atoms, 90 k-points, spin-polarised): 19 s on 16 vCPUs (Intel Xeon).", "Our DFT code, PBEsol+U search for the lowest filling of the orbitals (32 atoms, 8 k-points, spin-polarised, light settings): 2.9 min on 4 vCPUs (Intel Xeon).", "Our DFT code, PBEsol+U relaxation (32 atoms, 24 k-points, spin-polarised, 6 steps): 17 s on 16 vCPUs (Intel Xeon).", "Our DFT code, PBEsol+U single point with band energies, 2 runs (32 atoms, 90 k-points, spin-polarised): 15 s (bands at 29 k-points) and 39 s (bands at 88 k-points) on 16 vCPUs.", "Our DFT code, PBEsol+U DFPT permittivity and Born charges with their ground state (32 atoms, 60 k-points, further k-points of its own for the field's response, spin-polarised): 60 s on 16 vCPUs (AMD EPYC).", "phonopy, phonon spectrum and thermal properties from given force constants (16 atoms): 14 s on 4 vCPUs (Intel Xeon).", "phonopy, phonon spectrum and thermal properties from given force constants (16 atoms): 27 s on 1 vCPU (Intel Xeon).", "phonopy, phonon density of states from given force constants (16 atoms): 7 s on 1 vCPU (Intel Xeon).", "phonopy, phonon dispersion from given force constants (16 atoms): 1 s on 1 vCPU (Intel Xeon).", "Together these used 70 vCPU-hours."]}}